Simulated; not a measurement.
{"formula": "ScPd4Al3", "space_group": "R-3m", "property": "Bader charges", "method": {"name": "r²SCAN, with Bader's analysis of the density", "program": "our DFT code", "known_error": "In our tests on over 100 crystals, our DFT code's and VASP's mean charges of an element differed by 0.01 e in the median, and by about 0.3 e at most, in perchlorates, where our DFT code's match a calculation with all the electrons."}, "notes": ["Sites are numbered by element in the order of the structure's list, and are given only where an element's atoms differ by 0.05 e or more.", "A Bader charge is not an oxidation state: in a salt it's usually smaller, and in an alloy it also counts how the atoms share the space.", "Our own script averages the atoms' charges, and gives any maximum of the density on a bond between two like atoms of a non-metal or metalloid to those atoms.", "Electrons between the atoms, as in an electride, count as an atom's unless the density has a maximum there."], "values": {"mean_charges_e": {"Sc": 1.64, "Pd": -1.62, "Al": 1.61}, "charges_of_unlike_sites_e": {"Pd1": -1.59, "Pd2": -1.65, "Al1": 1.82, "Al2": 1.51}, "mean_basin_volumes_Å3": {"Sc": 9.8, "Pd": 21.9, "Al": 7.8}}, "structure": {"cell": {"a": 4.396, "c": 21.665}, "sites": [["Sc", "3a", 0, 0, 0], ["Pd", "6c", 0, 0, 0.1282], ["Pd", "6c", 0, 0, 0.3814], ["Al", "3b", 0, 0, 0.5], ["Al", "6c", 0, 0, 0.2491]], "relaxed_in": "r²SCAN", "starting_structure": "a calculated one from the Alexandria database"}, "ground_state": {"method": "r²SCAN", "program": "our DFT code", "energy_above_hull_meV_per_atom": 29, "magnetic_order": "none"}, "run_times": {"this_property": ["Our DFT code, r²SCAN single point with Bader charges (8 atoms, 864 k-points): 22 s on 4 vCPUs (AMD EPYC)."]}}